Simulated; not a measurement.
{"formula": "Y3In2Te6", "space_group": "C2/m", "property": "plasma frequency and Fermi velocity", "method": {"name": "r²SCAN+rVV10", "program": "The DFT code and BoltzTraP2 26.3.1", "known_error": "In our tests on 28 metals, its plasma frequencies missed the measured ones by 13% in the median and were mostly too high, most of all in the magnets Fe and FeSn, at 1.7 and 2.6 times the measured."}, "notes": ["BoltzTraP2 interpolated the bands from 165 irreducible k-points. The sums over the Fermi surface are at 300 K, without spin–orbit coupling. The plasma frequency is Drude's, unscreened. All electrons are taken to have one mean free path λ, which isn't calculated. Correlations that make electrons heavier are left out."], "values": {"plasma_frequency_eV": 1.88, "rms_fermi_velocity_1e5_m_per_s": 3.56, "resistivity_times_mean_free_path_1e-16_ohm_m2": 53.1, "lowest_plasma_frequency_eV": 1.61, "highest_plasma_frequency_eV": 2.1, "resistivity_times_mean_free_path_along_best_axis_1e-16_ohm_m2": 40.6, "resistivity_times_mean_free_path_along_worst_axis_1e-16_ohm_m2": 68.8}, "structure": {"cell": {"a": 7.527, "b": 13.041, "c": 8.002, "beta": 108.32}, "sites": [["Y", "2a", 0, 0, 0], ["Y", "4g", 0, 0.3327, 0], ["In", "4h", 0, 0.1668, 0.5], ["Te", "4i", 0.253, 0, 0.7669], ["Te", "8j", 0.244, 0.1677, 0.2353]], "relaxed_in": "r²SCAN+rVV10", "starting_structure": "a calculated one from the Alexandria database"}, "ground_state": {"method": "r²SCAN+rVV10", "program": "dft", "energy_above_hull_meV_per_atom": 59, "magnetic_order": "none"}, "notes_on_the_results": {"notes": ["The plasma frequency is 2.10 eV at 5° from c, 1.87 at 5° from the normal to the bc plane and 1.61 along b, with a root mean square of 1.88. On their own k-mesh, these sums have 0.36 states per eV and atom at the Fermi level.", "The resistivity times λ is 40.6 × 10⁻¹⁶ Ω m² at 16° from c, 57.5 at 16° from the normal to the bc plane and 68.8 along b, with a harmonic mean of 53.1."]}, "run_times": {"this_property": ["r²SCAN+rVV10 single point with band energies, 3 runs (11 atoms, 135 k-points): from 14 s (bands at 64 k-points) to 31 s (bands at 165 k-points) on 16 vCPUs (AMD EPYC), summing to 73 s.", "BoltzTraP2, band interpolation and Boltzmann transport, 2 runs (11 atoms, 2 bands): 3 s (64 irreducible k-points) and 3 s (165 irreducible k-points) on 4 vCPUs (AMD EPYC).", "Together these used 20 vCPU-minutes."]}}